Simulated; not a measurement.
{"formula": "PbSe", "space_group": "Cmcm", "property": "one free layer's structure and bands, and the energy to peel it off the crystal", "method": {"name": "r²SCAN+rVV10, with HSE06 for the gap that is marked so", "program": "dft", "known_error": "In our tests its exfoliation energies lay within the wide scatter of measurements for three crystals and 35% under the one measurement for a fourth, the gaps of 11 monolayers were on average a fifth narrower than tunnelling spectra give on a substrate (which itself narrows them), and the ionisation energies of three dichalcogenides were within 0.15 eV of the usual values on a substrate, so that with the narrow gaps their affinities came out 0.4 to 0.6 eV too large, while wide-gap BN's ionisation energy was 1.5 eV too small. Those tests were all without HSE06."}, "notes": ["The layer's other figures leave out spin–orbit coupling.", "The layer was relaxed with about 14 Å of vacuum between its images, keeping its symmetry, and wasn't tested for distortions or unstable vibrations. Its cell is converged to about 0.3% by its stress, with any steps made between relaxations in fixed cells.", "The space group and the ground state are the bulk crystal's, as are the sizes of the errors in the later notes, though their warnings about the method hold for the layer too.", "The remaining notes are on the crystal's structure and ground state.", "A real form can lie above another if it is made at high pressure or temperature. DFT can also misrank two forms, as r²SCAN puts rutile above anatase, and hcp Co above bcc.", "Without spin–orbit coupling, the gap in r²SCAN+rVV10 of a compound of Pb, Bi or Po can be far wider than the real one, as it is in PbTe and Bi₂Te₃.", "With spin–orbit coupling a gap in r²SCAN+rVV10 is usually too narrow, so it needn't be nearer the real one than the gap without."], "caution": "Some of these results are doubtful; see the notes after them.", "values": {"exfoliation_energy_meV_per_Å2": 28.9, "exfoliation_energy_meV_per_atom": 137, "layer_band_gap_eV": 1.65, "layer_gap_is_direct": true, "layer_valence_top_at": "a point 0.9 of the way from Γ to X", "layer_conduction_bottom_at": "a point 0.9 of the way from Γ to X", "layer_band_gap_hse06_eV": 1.85, "layer_band_gap_with_spin_orbit_eV": 1.15, "layer_ionisation_energy_eV": 4.6, "layer_electron_affinity_eV": 2.95, "layer_magnetic_order": "none", "layer_thickness_between_outermost_nuclei_Å": 2.82, "layer_strain_when_freed_percent": {"least": -1.6, "greatest": 1.9}, "layer_spacing_in_the_crystal_Å": 6.0, "shortest_contact_between_layers_Å": 3.79}, "structure": {"free_layer": {"layer_group_in_its_standard_setting": "p4/nmm", "cell": {"a": 4.36, "b": 4.36, "gamma": 90.0}, "columns": ["element", "x", "y", "height_Å"], "atoms": [["Pb", 0.5, 0.5, -1.41], ["Pb", 0.0, 0.0, 1.41], ["Se", 0.0, 0.0, -1.38], ["Se", 0.5, 0.5, 1.38]], "relaxed_in": "r²SCAN+rVV10"}, "bulk_crystal": {"cell": {"a": 4.276, "b": 11.997, "c": 4.432}, "sites": [["Pb", "4c", 0, 0.1284, 0.25], ["Se", "4c", 0, 0.3624, 0.25]], "relaxed_in": "r²SCAN+rVV10", "starting_structure": "a calculated one from the Materials Project"}}, "ground_state": {"method": "r²SCAN+rVV10", "program": "dft", "energy_above_hull_meV_per_atom": 35, "magnetic_order": "none"}, "notes_on_the_results": {"notes": ["Where the edges lie is less sure than the gap, since other valleys may come close.", "In HSE06, by the DFT code, at the same positions and without spin–orbit coupling, the layer's gap is 1.85 eV, direct or nearly so. The crystal's gap in HSE06 is 1.33 eV.", "In the DFT code's r²SCAN+rVV10, the layer's gap is 1.15 eV with spin–orbit coupling and 1.65 eV without.", "The shortest contact between the crystal's layers is Pb–Pb, which may be partly a chemical bond, unlike those in the van der Waals crystals of our tests.", "The remaining notes are on the crystal's structure and ground state.", "The crystal lies 35 meV per atom above another structure of this formula, a measured one (COD 9011360) in space group Fm-3m."]}, "run_times": {"this_property": ["r²SCAN+rVV10 single point, 8 runs (4 atoms): from 5 s (36 k-points, cell with vacuum) to 9 s (150 k-points) on 4 vCPUs (AMD EPYC), summing to 55 s.", "r²SCAN+rVV10 relaxation in a fixed cell, 4 runs (4 atoms, 30 k-points, cell with vacuum): from 12 s (2 steps) to 28 s (5 steps) on 4 vCPUs (AMD EPYC), summing to 85 s.", "r²SCAN+rVV10 single point with band energies, 12 runs (4 atoms, cell with vacuum): from 6 s (36 k-points, bands at 16 k-points) to 9 s (32 k-points, bands at 40 k-points) on 4 vCPUs (AMD EPYC), summing to 86 s.", "HSE06 single point with band energies, 2 runs (4 atoms): 31 s (36 k-points, bands at 4 k-points) and 2.2 min (144 k-points, bands at 8 k-points) on 16 vCPUs.", "r²SCAN+rVV10+SOC single point with band energies, 2 runs (4 atoms, 32 k-points, cell with vacuum): 10 s (bands at 15 k-points) and 48 s (with a search for the band edges) on 16 vCPUs (AMD EPYC).", "Together these used 75 vCPU-minutes."]}}